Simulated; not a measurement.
{"formula": "TiNb2C2", "space_group": "C2/c", "property": "electric field gradients and quadrupole couplings", "method": {"name": "r²SCAN", "program": "dft", "known_error": "In our tests on 74 crystals, 83 quadrupole couplings of various elements lay typically 10% from the measured ones, and within 25% four times in five, though small ones can be far off."}, "notes": ["The gradients are for atoms at rest. Vzz is the tensor's principal value of largest size. A coupling is the size of eQVzz/h, for the isotope's tabulated quadrupole moment Q (Stone, IAEA, INDC(NDS)-0833, 2021). A site's number counts its element's sites in the structure's order."], "caution": "Some of these results are doubtful; see the notes after them.", "values": {"sites": {"Ti": {"Vzz_1e21_V_per_m2": -2.91, "asymmetry": 0.73, "isotope": "49Ti", "quadrupole_coupling_size_MHz": 17.4, "highest_NQR_line_MHz": 3.51}, "Nb1": {"Vzz_1e21_V_per_m2": -7.89, "asymmetry": 0.51, "Vzz_axis": "towards a neighbouring C", "isotope": "93Nb", "quadrupole_coupling_size_MHz": 61.1, "highest_NQR_line_MHz": 9.95}, "Nb2": {"Vzz_1e21_V_per_m2": 17.0, "asymmetry": 0.04, "Vzz_axis": "at 89° to its shortest bond (to C)", "isotope": "93Nb", "quadrupole_coupling_size_MHz": 132, "highest_NQR_line_MHz": 21.9}, "C": {"Vzz_1e21_V_per_m2": -0.28, "asymmetry": 0.37}}}, "structure": {"cell": {"a": 5.373, "b": 9.43, "c": 5.378, "beta": 109.03}, "sites": [["Ti", "4e", 0, 0.0684, 0.25], ["Nb", "4e", 0, 0.4308, 0.25], ["Nb", "4e", 0, 0.7517, 0.25], ["C", "8f", 0.2457, 0.0829, 0.0015]], "relaxed_in": "r²SCAN", "starting_structure": "a calculated one from the Alexandria database"}, "ground_state": {"method": "r²SCAN", "program": "dft", "energy_above_hull_meV_per_atom": 53, "magnetic_order": "none"}, "notes_on_the_results": {"notes": ["By Löwdin's projections, Nb1's d orbitals hold 4.06 electrons, and dxy + dx²−y² − (dxz + dyz)/2 − dz² is 0.00, with z along the axis of Vzz; Nb2's d orbitals hold 4.10 electrons, and dxy + dx²−y² − (dxz + dyz)/2 − dz² is −0.11, with z along the axis of Vzz. These counts move charge from anions to cations, so they compare only between sites with like neighbours, and to about 0.03 electron. A positive imbalance makes Vzz more positive, but uneven p orbitals, which aren't counted, often outweigh it.", "At Ti and C, a coarser mesh of k-points may change the gradient by up to a quarter, or by 0.04 × 10²¹ V/m² where it is small."]}, "run_times": {"this_property": ["r²SCAN single point with electric field gradients, 2 runs (10 atoms): 15 s (1,470 k-points) and 30 s (15×15×15 k-mesh) on 16 vCPUs (AMD EPYC).", "r²SCAN single point (10 atoms, 9×9×9 k-mesh): 13 s on 16 vCPUs (AMD EPYC).", "Together these used 15 vCPU-minutes."]}}